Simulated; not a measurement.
{"formula": "MgIrCuSn", "space_group": "F-43m", "property": "optical response and colour of a metal", "method": {"name": "r²SCAN", "program": "dft", "known_error": "In our tests on 21 metals, its reflectance near 633 nm missed the measured one by 4 percentage points in the median, but by 19 to 28 in copper, TiN and AuAl₂, and in an earlier test by 38 in VN."}, "notes": ["The spectrum is that of independent particles, without local fields or spin–orbit coupling. The free electrons' damping isn't calculated, but taken as 0.1 eV. The transitions between bands are smeared by 0.1 eV, and their lifetimes, which would smooth peaks and dips, are left out.", "A reflectance is a flat surface's at normal incidence, and the colour is that of its mirror reflection in daylight. They and ε are means over polarisations. The film is free-standing and has that mean ε, and the sunlight is AM1.5G. The sphere is far smaller than the wavelength, and a value for a range is a mean over photon energy. The dip is the lowest clear local minimum from 390 to 750 nm, and its place is only rough.", "r²SCAN puts the filled d bands of Cu too high, so any transitions from them begin too low, in a true metal by some tenths of an eV.", "The lowest plasmon is taken as the first energy at which ε₁ rises through zero with an ε₂ under 2, or under 5 if that zero is sharp. The strongest peak of energy loss can lie far higher. Over 8 eV ε₁ often grazes zero, so the plasmon can be many eV wide, and another zero could have counted. Its energy hasn't been tested against measurement."], "caution": "The crystal's structure or ground state is in some doubt; see the notes after the results.", "structure": {"cell": {"a": 6.326}, "sites": [["Mg", "4a", 0, 0, 0], ["Ir", "4c", 0.25, 0.25, 0.25], ["Cu", "4d", 0.75, 0.75, 0.75], ["Sn", "4b", 0.5, 0.5, 0.5]], "relaxed_in": "r²SCAN", "starting_structure": "a calculated one from the Alexandria database"}, "values": {"unscreened_plasma_energy_of_free_electrons_eV": 6.8, "lowest_plasmon_eV": 16.9, "interband_onset_eV": null, "reflectance_percent": {"450 nm": 49, "550 nm": 38, "633 nm": 35, "650 nm": 38}, "permittivity_at_633_nm": {"ε1": 0.61, "ε2": 7.3}, "dip_in_reflectance": {"wavelength_nm": 600, "reflectance_percent": 34}, "interband_ε2": {"0.5 eV": 41, "0.75 eV": 33, "1 eV": 11, "1.25 eV": 6.8, "1.5 eV": 4.3, "2 eV": 7.0, "3 eV": 14, "5 eV": 8.3}, "colour_CIELAB": {"L*": 68, "a*": -1, "b*": -12, "C*": 12}, "sunlight_absorbed_by_an_opaque_piece_percent": 36, "daylight_through_a_10_nm_film_percent": 39, "absorption_of_a_small_sphere_in_water_um2_per_um3": {"400 to 700 nm": 18, "700 to 1350 nm": 8.4}, "mean_interband_ε2_from_800_to_2500_nm": 19}, "ground_state": {"method": "r²SCAN", "program": "dft", "energy_above_hull_meV_per_atom": 106, "magnetic_order": "none"}, "notes_on_the_results": {"notes": ["The DFT code found the electrons' ground state again for the spectrum, with its own PAW datasets, at the structure that an earlier build had relaxed. The spectrum's ε₁ includes, at each photon energy, the part from the empty bands above those that are summed, and from the atoms' cores where their datasets allow that.", "The mean ε₁ first rises through zero at 1.93 eV, but with an ε₂ of 7.1 that is too damped to count as a plasmon. The lowest zero that is sharp, or has little loss, is the plasmon at 16.90 eV.", "Up to 8 eV, the mean ε₂ of the transitions between bands has local peaks of 45 at 0.6 eV, 16 at 2.6 eV, 9.4 at 5.5 eV and 11 at 6.5 eV. It is already over 1 at 0.3 eV, the lowest energy that is looked at, so no onset is given. A clear window, in which it stays under 1 just above the plasmon, is looked for only where the plasmon lies under 5 eV.", "Between 0.5 and 5 eV, a small sphere of it in water absorbs with its most prominent peak at 1.75 eV, where its cross-section for each volume is 30 μm² per μm³ and ε is −3.8 + 6.2i. By 5 eV that cross-section has risen further, to 50. The sphere's plasmon needs ε₁ near −3.5 and a small ε₂.", "ε₁ only grazes zero at the plasmon of 16.90 eV, so a small change in ε₁ would remove that crossing. At energies just above the plasmon it stays under 0.01, and it turns negative again at 17.02 eV. Its widest positive stretch after that is from 17.22 eV to the spectrum's end, at 24.00 eV.", "The remaining notes are on the crystal's structure and ground state.", "The crystal's relaxation moved far from the starting structure.", "The crystal's relaxation began in space group I-4m2 with 4 atoms in the primitive cell, and ended within 0.03 Å of the higher symmetry of space group F-43m."]}, "run_times": {"this_property": ["r²SCAN single point with independent-particle optics (4 atoms, 10×10×10 k-mesh, 26 empty bands, k·p interpolation between the k-points): 65 s on 16 vCPUs (Intel Xeon)."]}}